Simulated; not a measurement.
{"formula": "Y3Ni8Zn", "space_group": "R3m", "property": "relaxed structure and formation energy", "method": {"name": "r²SCAN", "program": "dft", "known_error": "On alloys and other crystals with few anions or none in our tests, it missed measured formation enthalpies by 0.05 eV per atom and volumes by 1.5% on average. Its competing phases and elements may have used any of our builds. Put on one zero, their energies agreed within 0.13 meV per atom in nine of ten, but about one magnetic run in fifty ended in another state."}, "notes": ["A learned potential took the relaxation's first steps, and DFT finished it. No distortion of lower symmetry was looked for, except any that an order of spins or orbitals brings, so the crystal may be unstable against one.", "The hull is built from a list of measured and predicted phases of these elements, in the same method. Most of those were relaxed by a learned potential and then loosely by DFT, which in a few left the potential's cell as it was.", "In our tests the cohesive energies of 22 transition metals missed by 0.4 eV per atom on average, and a compound carries its elements' errors in proportion.", "The states at the Fermi level are averaged over about 0.1 eV.", "A label such as Y1 counts that element's sites, in the structure's order.", "The formation energy is relative to hcp Y (ferromagnetic in r²SCAN, unlike the real metal; the moments lower that metal by about 40 meV per Y atom), ferromagnetic fcc Ni and hcp Zn.", "Our list of phases has no other structure of this formula, so none was compared."], "structure": {"cell": {"a": 4.94, "c": 24.292}, "sites": [["Y", "3a", 0, 0, 0], ["Y", "3a", 0, 0, 0.1291], ["Y", "3a", 0, 0, 0.5157], ["Ni", "3a", 0, 0, 0.318], ["Ni", "3a", 0, 0, 0.8185], ["Ni", "9b", 0.1681, 0.8319, 0.4006], ["Ni", "9b", 0.1686, 0.8314, 0.903], ["Zn", "3a", 0, 0, 0.6374]], "relaxed_in": "r²SCAN", "before_relaxation": {"source": "a calculated one from the Alexandria database", "space_group": "R3m", "cell": {"a": 4.993, "c": 24.55}, "sites": [["Y", "3a", 0, 0, 0], ["Y", "3a", 0, 0, 0.1291], ["Y", "3a", 0, 0, 0.5152], ["Ni", "3a", 0, 0, 0.3179], ["Ni", "3a", 0, 0, 0.8184], ["Ni", "9b", 0.1678, 0.8322, 0.4007], ["Ni", "9b", 0.1685, 0.8315, 0.9026], ["Zn", "3a", 0, 0, 0.6368]]}}, "values": {"formation_energy_eV_per_atom": -0.354, "energy_above_hull_meV_per_atom": 22, "cohesive_energy_eV_per_atom": 4.61, "band_gap_eV": 0.0, "states_at_fermi_level_per_eV_per_atom": 0.62, "unenhanced_sommerfeld_coefficient_mJ_per_K2_per_mol_of_atoms": 1.46, "density_g_per_cm3": 7.78, "volume_Å3_per_atom": 14.26, "magnetic_order": "none", "dimensions_of_bonding": 3, "is_polar": true, "nearest_neighbours_Å": {"Ni–Ni": 2.43, "Ni–Zn": 2.74, "Y–Ni": 2.76}, "neighbours": {"Y1": "12 Ni (3 at 2.76, 3 at 2.88 and 6 at 2.96 Å), 3 Zn at 2.94 Å and 1 Y at 3.14 Å", "Y2": "12 Ni (6 at 2.89, 3 at 2.90 and 3 at 2.96 Å) and 4 Y (3 at 3.13 and 1 at 3.14 Å)", "Y3": "12 Ni (6 at 2.80, 3 at 2.95 and 3 at 3.14 Å), 1 Zn at 2.95 Å and 3 Y at 3.13 Å", "Ni1": "6 Ni (3 at 2.43 and 3 at 2.47 Å), 3 Zn at 2.87 Å and 3 Y at 2.88 Å [icosahedron]", "Ni2": "6 Ni (3 at 2.49 and 3 at 2.51 Å) and 6 Y (3 at 2.90 and 3 at 2.95 Å) [icosahedron]", "Ni3": "6 Ni (2 at 2.45, 1 at 2.47 and 3 at 2.49 Å), 1 Zn at 2.74 Å and 5 Y (2 at 2.89, 2 at 2.96 and 1 at 3.14 Å) [icosahedron]", "Ni4": "6 Ni at 2.43 to 2.51 Å, 4 Y (1 at 2.76, 2 at 2.80 and 1 at 2.96 Å) and 2 Zn at 2.97 Å [icosahedron]", "Zn": "12 Ni (3 at 2.74, 3 at 2.87 and 6 at 2.97 Å) and 4 Y (3 at 2.94 and 1 at 2.95 Å)"}, "lowest_mixture_of_other_formulas": [{"formula": "Y3Ni6Zn2", "space_group": "Im-3m", "share_of_atoms": 0.458, "formation_energy_eV_per_atom": -0.42, "structure_is_from": "Alexandria"}, {"formula": "Y2Ni7", "space_group": "R-3m", "share_of_atoms": 0.375, "formation_energy_eV_per_atom": -0.335, "structure_is_from": "the Materials Project"}, {"formula": "YNi3", "space_group": "R-3m", "share_of_atoms": 0.167, "formation_energy_eV_per_atom": -0.349, "structure_is_from": "the Materials Project"}], "energy_above_that_mixture_meV_per_atom": 22}, "notes_on_the_results": {"notes": ["The relaxed crystal is itself among the listed phases, one from Alexandria.", "No lower state came from starting with parallel or opposed spins. The first, coarse run had moments, which died in the relaxation."]}, "run_times": {"relaxation_and_ground_state": ["The learned potential PET-OMat, first guess at the structure, which DFT may not use (12 atoms): 10 s on 4 vCPUs (AMD EPYC).", "r²SCAN single point, 11 runs (12 atoms): from 14 s (196 k-points, light settings) to 35 s (196 k-points, spin-polarised, light settings) on 4 vCPUs (AMD EPYC), summing to 5.4 min.", "r²SCAN single point (12 atoms, 196 k-points, spin-polarised, light settings): 29 s on 16 vCPUs (AMD EPYC).", "r²SCAN relaxation, 2 runs (12 atoms, 256 k-points, spin-polarised, 5 steps): 22 to 25 s each on 16 vCPUs (AMD EPYC).", "r²SCAN single point with band energies (12 atoms, 256 k-points, bands at 150 k-points): 15 s on 16 vCPUs (AMD EPYC).", "Together these used 47 vCPU-minutes."]}}